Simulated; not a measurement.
{"material": "amorphous SiO₂/largely crystalline HfO₂ with an oxide layer of 75% V and 25% Nb", "family": "dipole layers between amorphous silica and largely crystalline hafnia", "design": {"dopant": "V", "codopant": "Nb", "share": 25}, "added_cations_1e14_per_cm2": {"Nb": 1.81, "V": 5.44}, "method": "Learned potentials made this structure. NEP89 quenched the two films, and PET-MAD relaxed them, and then, with every mass set to 25 u, melted the middle of the stack at 5000 K, held it at 3200 K for 4.5 ps, cooled it to 1400 K in 9 ps and then to 100 K, and relaxed it. r²SCAN at 500 eV (PAW, Γ point, dipole correction) then relaxed it for up to 12 steps, towards 0.12 eV/Å. Atoms tagged 0 stayed where the potentials put them, and those tagged 2 moved as one body. The undoped stacks' and crystalline oxides' values were calculated beforehand in the DFT code, with the same PAW files. A threshold shift is the vacuum step of a blank, which is the same stack with a layer of HfO₂, less this stack's.", "check_against_measurements": "This method missed its check: for six elements, differences between mean shifts were 0.32 V off, where 0.25 was allowed and predicting no change gives 0.44. That supports a large change's direction, and not its size. The other quantities are unchecked. No measured shift was compared for Nb. No measured shift was compared for V.", "limits": "There is no silicon channel, gate metal or fixed charge, and the layer was put at the interface by hand. The potentials have no explicit long-range electrostatics. PET-MAD's energies favour large dipoles more than r²SCAN's do, so it probably exaggerates differences between layers. The slab's free faces can set its gap. The melt's height is fixed by an assumed volume for each oxide, which the added thickness mostly repeats.", "note": "This is one small glass. Its step scatters from glass to glass by 0.6 to 1.2 V, depending on the layer, so only the mean of many is a prediction. A state's shares are as the DFT code divides it among the atoms, and another division would give other shares.", "zero_of_the_shifts": "The blank only adds HfO₂ to HfO₂, which should shift nothing, yet its vacuum step lies 0.26 ± 0.05 V from that of the stack with no layer, for an unknown cause. So the zero of these shifts is unsure by about that much, and those from the blank were mostly more negative than the measured ones.", "threshold_shift_of_all_cells_V": {"mean": -0.271, "standard_error": 0.072, "cells": 125, "mean_from_the_stack_with_no_layer": -0.012}, "r2SCAN": {"vacuum_step_hafnia_less_silica_eV": -0.544, "slab_gap_eV": 1.994, "highest_filled_state_shares": {"O": 0.95, "Si": 0.0, "Hf": 0.05, "V": 0.0, "Nb": 0.0}, "lowest_empty_state_shares": {"O": 0.25, "Si": 0.0, "Hf": 0.01, "V": 0.71, "Nb": 0.02}, "threshold_shift_V": -1.384, "largest_force_left_eV_per_angstrom": 0.102, "dopants": {"Nb": {"effective_coordination_number": 3.94, "oxygen_bond_angstrom": 1.876, "share_of_its_oxygens_on_Si": 0.25, "share_of_its_oxygens_on_Hf": 0.38}, "V": {"effective_coordination_number": 3.74, "oxygen_bond_angstrom": 1.715, "share_of_its_oxygens_on_Si": 0.04, "share_of_its_oxygens_on_Hf": 0.7}}, "Si_O_Si_bridges": 46, "oxygens_on_one_Si": 4, "O_O_bonds": 0}, "structure_from_the_learned_potentials": {"cell_angstrom": [10.5, 10.5, 30.0], "elements": "O O O O Si O O Si Si Si O O Si O O O O Si Si O O O O O Si Si O Si O O O O O Si Si Si O Si Si Si Si O O O O O O Si O O O O O O O O O O Si Si Si O O Si O O Si O O O Si O O O O O Hf O O Hf O O O O Hf O O O O O O O Hf O Hf O Hf O O Hf O O Hf Hf Hf Hf O Hf Hf O O Hf O O Hf O O O O O O Hf Hf O Hf O O O O O Hf Hf Hf O O Hf O Hf O O Hf O O O V O V O V Nb O Nb O O O O O V O O O O O O O O V O O V O O", "tags": "1011010000011000100100010110010101111111100011011001010111101110100100012111122221221221111122111222111211122112121221212111211212122222122112221111111111111111111111111111", "positions_angstrom": [[1.573, 5.991, 10.708], [8.428, 9.501, 7.442], [1.192, 2.627, 9.685], [9.703, 3.565, 14.364], [6.46, 1.243, 5.965], [8.372, 8.473, 12.004], [7.334, 5.438, 5.682], [0.918, 10.482, 6.48], [5.293, 10.36, 8.21], [8.407, 6.592, 6.141], [3.147, 2.494, 6.048], [8.556, 5.775, 12.089], [7.461, 9.383, 11.035], [2.041, 4.934, 6.019], [6.105, 4.55, 7.932], [6.341, 0.931, 7.558], [5.071, 0.044, 9.784], [0.314, 2.493, 8.292], [7.405, 8.448, 8.137], [1.75, 9.798, 10.355], [0.814, 1.424, 7.202], [8.409, 8.034, 5.31], [5.873, 8.886, 7.749], [4.885, 5.405, 10.044], [0.693, 5.272, 6.886], [5.09, 0.219, 11.398], [7.785, 0.42, 10.532], [3.574, 0.929, 6.094], [9.287, 2.164, 8.685], [5.342, 2.866, 9.839], [3.861, 0.274, 7.569], [3.629, 10.444, 12.015], [2.281, 0.068, 5.582], [0.634, 9.306, 9.272], [2.189, 6.481, 12.136], [8.931, 4.66, 11.018], [1.751, 4.421, 18.384], [0.457, 6.317, 9.576], [9.148, 1.051, 9.936], [7.764, 7.073, 12.621], [2.208, 9.662, 11.924], [7.872, 6.982, 7.633], [10.147, 10.115, 5.531], [5.003, 0.852, 5.295], [6.087, 9.541, 11.875], [0.077, 7.869, 9.719], [0.218, 3.897, 7.551], [6.193, 3.01, 11.237], [1.246, 10.309, 13.07], [9.927, 5.966, 6.115], [1.153, 6.205, 8.114], [6.219, 6.762, 12.129], [7.592, 0.254, 5.305], [2.249, 8.084, 12.261], [3.555, 4.084, 8.059], [7.748, 3.511, 10.85], [3.706, 5.965, 12.315], [5.787, 1.603, 11.916], [0.622, 2.627, 11.221], [6.264, 4.364, 6.3], [5.132, 5.634, 11.653], [9.893, 10.268, 9.405], [9.586, 5.41, 9.714], [4.898, 4.13, 8.973], [9.985, 1.492, 11.254], [6.743, 2.852, 5.851], [3.355, 4.049, 6.433], [10.269, 3.966, 11.633], [0.94, 9.397, 7.684], [4.732, 4.597, 5.745], [8.635, 9.6, 5.833], [7.406, 8.459, 9.724], [4.491, 9.48, 22.889], [5.973, 4.52, 16.148], [1.287, 1.029, 15.757], [1.776, 3.731, 15.324], [9.614, 0.627, 19.199], [7.26, 0.734, 24.649], [1.962, 9.478, 22.683], [0.72, 2.48, 24.271], [7.26, 7.736, 24.661], [8.328, 3.993, 20.908], [7.259, 4.229, 24.655], [4.816, 4.234, 24.697], [4.292, 7.726, 19.159], [4.816, 7.728, 24.7], [4.495, 2.482, 22.884], [0.504, 4.077, 20.804], [8.397, 0.726, 21.014], [3.058, 4.137, 20.9], [0.581, 0.565, 20.737], [5.72, 8.128, 20.365], [5.965, 2.481, 24.278], [9.738, 9.48, 22.892], [3.835, 4.265, 18.933], [7.139, 2.288, 16.033], [7.087, 2.41, 20.605], [4.818, 0.733, 24.7], [7.211, 5.989, 22.7], [5.963, 9.48, 24.281], [9.738, 7.694, 17.455], [8.556, 7.861, 21.096], [4.506, 0.939, 19.396], [0.714, 5.981, 24.274], [1.624, 2.871, 17.212], [1.986, 9.567, 20.58], [9.264, 0.781, 17.106], [3.377, 7.73, 23.169], [5.959, 5.981, 24.281], [8.686, 9.308, 19.182], [5.263, 5.754, 18.424], [8.624, 7.732, 23.182], [0.852, 10.077, 18.324], [7.209, 9.482, 22.696], [9.53, 3.941, 19.227], [4.494, 5.982, 22.881], [10.072, 4.234, 24.702], [2.147, 7.896, 17.254], [2.013, 7.734, 24.647], [4.759, 2.574, 14.648], [9.74, 5.984, 22.888], [1.656, 2.392, 20.602], [7.099, 9.499, 20.61], [3.155, 0.82, 21.046], [3.38, 4.232, 23.166], [3.495, 9.633, 19.186], [1.621, 2.678, 12.488], [1.966, 2.483, 22.683], [5.394, 2.897, 19.508], [2.013, 4.227, 24.64], [1.532, 5.84, 20.534], [3.382, 0.731, 23.166], [8.628, 4.233, 23.181], [10.073, 0.732, 24.7], [9.742, 2.484, 22.888], [0.718, 9.478, 24.273], [3.031, 7.829, 21.063], [8.63, 0.732, 23.178], [2.013, 0.728, 24.637], [2.884, 2.16, 18.917], [8.542, 8.231, 15.802], [1.964, 5.987, 22.687], [10.071, 7.729, 24.705], [7.215, 2.486, 22.694], [0.441, 0.094, 14.645], [10.384, 9.108, 15.306], [5.283, 2.809, 16.097], [5.836, 0.687, 20.893], [6.695, 5.523, 17.363], [8.969, 2.161, 15.95], [7.219, 6.889, 16.533], [0.859, 3.983, 13.79], [3.074, 6.148, 19.305], [5.646, 4.188, 12.194], [8.306, 2.233, 19.027], [3.834, 3.386, 17.019], [6.334, 10.304, 18.685], [5.857, 9.984, 17.073], [0.362, 2.301, 18.957], [7.95, 4.607, 17.972], [0.875, 7.942, 19.724], [8.103, 7.263, 14.171], [10.062, 3.368, 16.949], [4.987, 8.576, 17.274], [9.492, 0.965, 14.396], [10.036, 5.957, 19.57], [0.807, 8.409, 17.964], [7.593, 6.842, 18.976], [1.266, 5.8, 13.291], [8.988, 7.422, 19.456], [7.176, 9.672, 15.994], [4.884, 0.95, 16.983]]}, "structure_after_r2SCAN": {"cell_angstrom": [10.5, 10.5, 30.0], "elements": "O O O O Si O O Si Si Si O O Si O O O O Si Si O O O O O Si Si O Si O O O O O Si Si Si O Si Si Si Si O O O O O O Si O O O O O O O O O O Si Si Si O O Si O O Si O O O Si O O O O O Hf O O Hf O O O O Hf O O O O O O O Hf O Hf O Hf O O Hf O O Hf Hf Hf Hf O Hf Hf O O Hf O O Hf O O O O O O Hf Hf O Hf O O O O O Hf Hf Hf O O Hf O Hf O O Hf O O O V O V O V Nb O Nb O O O O O V O O O O O O O O V O O V O O", "tags": "1011010000011000100100010110010101111111100011011001010111101110100100012111122221221221111122111222111211122112121221212111211212122222122112221111111111111111111111111111", "positions_angstrom": [[1.544, 5.969, 10.717], [8.428, 9.501, 7.442], [1.2, 2.613, 9.678], [9.724, 3.373, 14.339], [6.46, 1.243, 5.965], [8.357, 8.445, 12.006], [7.334, 5.438, 5.682], [0.918, 10.482, 6.48], [5.293, 10.36, 8.21], [8.407, 6.592, 6.141], [3.147, 2.494, 6.048], [8.493, 5.746, 11.926], [7.465, 9.369, 11.034], [2.041, 4.934, 6.019], [6.105, 4.55, 7.932], [6.341, 0.931, 7.558], [5.068, 0.026, 9.781], [0.314, 2.493, 8.292], [7.405, 8.448, 8.137], [1.781, 9.7, 10.325], [0.814, 1.424, 7.202], [8.409, 8.034, 5.31], [5.873, 8.886, 7.749], [4.879, 5.39, 10.046], [0.693, 5.272, 6.886], [5.086, 0.19, 11.394], [7.793, 0.399, 10.518], [3.574, 0.929, 6.094], [9.287, 2.164, 8.685], [5.326, 2.852, 9.823], [3.861, 0.274, 7.569], [3.628, 10.386, 12.006], [2.281, 0.068, 5.582], [0.625, 9.27, 9.264], [2.174, 6.398, 12.16], [8.927, 4.597, 10.936], [1.759, 4.032, 18.382], [0.448, 6.296, 9.572], [9.154, 1.041, 9.933], [7.744, 7.017, 12.55], [2.233, 9.567, 11.89], [7.872, 6.982, 7.633], [10.147, 10.115, 5.531], [5.003, 0.852, 5.295], [6.092, 9.525, 11.871], [0.028, 7.841, 9.696], [0.218, 3.897, 7.551], [6.202, 2.974, 11.206], [1.223, 10.201, 12.997], [9.927, 5.966, 6.115], [1.153, 6.205, 8.114], [6.175, 6.751, 12.123], [7.592, 0.254, 5.305], [2.302, 8.001, 12.261], [3.555, 4.084, 8.059], [7.757, 3.435, 10.787], [3.679, 5.84, 12.319], [5.785, 1.576, 11.891], [0.622, 2.609, 11.211], [6.264, 4.364, 6.3], [5.122, 5.591, 11.658], [9.916, 10.266, 9.411], [9.607, 5.342, 9.643], [4.898, 4.13, 8.973], [9.992, 1.472, 11.252], [6.743, 2.852, 5.851], [3.355, 4.049, 6.433], [10.251, 3.936, 11.606], [0.94, 9.397, 7.684], [4.732, 4.597, 5.745], [8.635, 9.6, 5.833], [7.412, 8.446, 9.723], [4.485, 9.008, 22.742], [5.976, 4.146, 15.949], [1.279, 0.825, 15.67], [1.786, 3.582, 15.321], [9.647, 0.178, 19.033], [7.254, 0.261, 24.502], [1.956, 9.006, 22.536], [0.714, 2.008, 24.125], [7.253, 7.264, 24.514], [8.305, 3.54, 20.766], [7.253, 3.757, 24.508], [4.81, 3.762, 24.551], [4.292, 7.298, 18.964], [4.81, 7.256, 24.553], [4.489, 2.01, 22.737], [0.477, 3.587, 20.687], [8.417, 0.25, 20.847], [3.051, 3.656, 20.782], [0.593, 0.095, 20.564], [5.76, 7.688, 20.118], [5.958, 2.009, 24.131], [9.732, 9.007, 22.745], [3.909, 3.833, 18.846], [7.121, 1.916, 15.901], [7.105, 1.939, 20.47], [4.811, 0.26, 24.553], [7.204, 5.517, 22.553], [5.957, 9.008, 24.134], [9.847, 7.219, 17.289], [8.56, 7.42, 20.935], [4.516, 0.502, 19.266], [0.708, 5.509, 24.127], [1.648, 2.535, 17.122], [2.027, 9.106, 20.442], [9.292, 0.44, 16.931], [3.37, 7.258, 23.022], [5.953, 5.509, 24.134], [8.713, 8.85, 18.973], [5.296, 5.338, 18.226], [8.617, 7.26, 23.036], [0.884, 9.618, 18.139], [7.203, 9.01, 22.549], [9.518, 3.494, 19.102], [4.487, 5.51, 22.734], [10.066, 3.762, 24.556], [2.282, 7.401, 17.235], [2.007, 7.262, 24.5], [4.726, 2.17, 14.532], [9.733, 5.512, 22.741], [1.661, 1.928, 20.462], [7.119, 9.046, 20.454], [3.162, 0.37, 20.899], [3.373, 3.76, 23.019], [3.515, 9.218, 19.025], [1.634, 2.646, 12.465], [1.96, 2.011, 22.536], [5.42, 2.468, 19.4], [2.007, 3.755, 24.493], [1.54, 5.309, 20.367], [3.375, 0.259, 23.02], [8.621, 3.76, 23.034], [10.066, 0.26, 24.554], [9.736, 2.012, 22.742], [0.712, 9.006, 24.126], [3.09, 7.43, 20.907], [8.624, 0.26, 23.031], [2.006, 0.256, 24.49], [2.916, 1.752, 18.78], [8.593, 7.916, 15.758], [1.957, 5.515, 22.54], [10.064, 7.257, 24.558], [7.209, 2.014, 22.547], [0.411, -0.117, 14.564], [10.4, 8.874, 15.188], [5.285, 2.432, 15.966], [5.84, 0.222, 20.759], [6.72, 5.122, 17.178], [8.965, 1.883, 15.869], [7.3, 6.495, 16.378], [0.868, 3.879, 13.811], [3.171, 5.686, 19.264], [5.692, 4.159, 12.172], [8.325, 1.778, 18.887], [3.852, 3.032, 16.909], [6.371, 9.921, 18.542], [5.874, 9.621, 16.932], [0.384, 1.854, 18.802], [7.918, 4.141, 17.813], [0.88, 7.492, 19.597], [8.169, 7.074, 14.082], [10.079, 3.052, 16.893], [5.04, 8.19, 17.11], [9.478, 0.76, 14.275], [10.054, 5.497, 19.43], [0.886, 7.944, 17.84], [7.656, 6.392, 18.788], [1.251, 5.717, 13.313], [9.032, 6.98, 19.312], [7.215, 9.344, 15.884], [4.887, 0.583, 16.858]]}, "run_times": ["melt and quench of 2 cells with the learned potential PET-MAD, 64 runs (172 atoms): 3,737 to 7,446 s each on 4 vCPUs (AMD EPYC, Intel Xeon).", "r²SCAN relaxation, 128 runs (172 atoms): 113 to 1,363 s each on 16 vCPUs (AMD EPYC, Intel Xeon).", "HSE06 single point, 4 runs (172 atoms): 660 to 1,230 s each on 16 vCPUs (AMD EPYC, Intel Xeon)."]}